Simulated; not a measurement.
{"formula": "TlFePaO5", "space_group": "P-1", "property": "magnetic ground state among collinear orders", "method": {"name": "r²SCAN+U (U = 2.5 eV on Fe)", "program": "dft", "known_error": "On oxides and halides with a U in our tests, it told rightly whether a magnet has a net moment or is an antiferromagnet in 158 of 184, missed measured ordered moments by 0.3 μB on average, and gave an order to 10 of 11 that really have none."}, "notes": ["The moments are spins alone, and a site's is that within a sphere whose radius is about 0.4 of its atom's shortest bond.", "A label such as O2 counts that element's sites, in the structure's order.", "The values with spin–orbit coupling rest on a further run, with no atom moved and the spins started along c. All the others leave it out.", "Few compounds of Pa have been made, so a missing competing phase is likelier than usual.", "In our tests on oxides, the gap in r²SCAN with a U missed measured ones by 0.5 eV on average, and was about as often too wide as too narrow."], "caution": "Some of these results are doubtful; see the notes after them.", "structure": {"cell": {"a": 6.017, "b": 6.166, "c": 8.052, "alpha": 106.06, "beta": 102.18, "gamma": 109.03}, "sites": [["Tl", "2i", 0.3361, 0.677, 0.2881], ["Fe", "2i", 0.3136, 0.6893, 0.7424], ["Pa", "1a", 0, 0, 0], ["Pa", "1b", 0, 0, 0.5], ["O", "2i", 0.046, 0.6704, 0.8302], ["O", "2i", 0.0652, 0.9059, 0.2454], ["O", "2i", 0.2749, 0.3779, 0.5912], ["O", "2i", 0.3085, 0.8829, 0.5947], ["O", "2i", 0.384, 0.1979, 0.0744]], "relaxed_in": "r²SCAN+U (U = 2.5 eV on Fe)", "starting_structure": "a calculated one from the Alexandria database"}, "values": {"magnetic_order": "antiferromagnetic", "kind_of_order_is_decided_in_this_method": true, "net_moment_μB_per_formula_unit": 0.0, "site_moments_μB": {"Tl": [0.14, -0.14], "Fe": [3.73, -3.73], "O2": [0.05, -0.05], "O4": [0.08, -0.08], "O3": [0.05, -0.05], "O5": [0.13, -0.13]}, "with_spin_orbit": {"sizes_of_spin_moments_μB": {"Fe": 3.72}}, "without_it_on_the_same_k_points": {"sizes_of_spin_moments_μB": {"Fe": 3.73}}, "list_of_orders_from_another_structure_or_filling": [{"order": "the ground state's order (spins opposed in all of the Fe–Fe pairs at 4.28 Å, all at 5.52 Å and none at 6.09 Å)", "energy_meV_per_magnetic_atom": -33}, {"order": "spins opposed in half of the Fe–Fe pairs at 4.28 Å, half at 5.52 Å and none at 6.09 Å", "energy_meV_per_magnetic_atom": -17.9}, {"order": "spins opposed in none of the Fe–Fe pairs at 4.28 Å, all at 5.52 Å and all at 6.09 Å", "energy_meV_per_magnetic_atom": -10.5}, {"order": "spins opposed in half of the Fe–Fe pairs at 4.28 Å, half at 5.52 Å and all at 6.09 Å", "energy_meV_per_magnetic_atom": -5.5}, {"order": "parallel spins", "energy_meV_per_magnetic_atom": 0}]}, "ground_state": {"method": "r²SCAN+U", "program": "dft", "energy_above_hull_meV_per_atom": 165}, "notes_on_the_results": {"notes": ["By their coarse meshes of k-points, the list's energies can be several meV off.", "The runs in the list of orders had another structure, spin state or filling of the orbitals than the ground state, so their energies don't measure the coupling of its spins.", "The crystal's relaxation began in space group C2/c with 16 atoms in the primitive cell, and didn't keep that symmetry.", "Spins are opposed in all of the Fe–Fe pairs at 4.23 Å and in all at 4.31 Å. The spins form alternating (001) layers, 3.5 to 3.8 Å apart.", "This is the lowest state found from 11 collinear starts. The list's distances and energies, per Fe, are from rougher runs with fewer k-points, on the structure to which parallel spins first relaxed. With the two compared states relaxed and with the full k-points, this state lies 21 meV per Fe below parallel spins. The list leaves out further states, from −0.7 up. In the list, the state at 0 is a metal.", "Parallel spins gain 51 meV per Fe by a distortion that changes the crystal's symmetry, to which an opposed order led, and the comparison allows for that.", "The electrons with a U may settle in several states, and this is the lowest that a search found in this cell."]}}